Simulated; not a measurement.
{"formula": "Cs3CeU2Te6", "space_group": "C2/m", "property": "a calculation that gave no result", "of": {"calculation": "an absorption spectrum", "settings": {"gap": "HSE06", "wavelength": 589, "thickness": 500}}, "method": {"name": "an absorption spectrum, for the crystal as relaxed in r²SCAN+rVV10", "program": "dft"}, "notes": ["The remaining notes are on the crystal's structure and ground state.", "r²SCAN leaves the 4f electron of trivalent Ce at the Fermi level, which can make an insulator a metal. A partly filled 4f shell has several states in r²SCAN, and a calculation can end in one that is up to 0.1 eV per atom above the lowest.", "A partly filled 5f shell has several states in r²SCAN, and a calculation can end in one that is up to 0.1 eV per atom above the lowest, with another gap and another ranking of the magnetic orders.", "The ground state's moments on uranium are the spins alone, without the orbital moments that spin–orbit coupling brings. The real moments on uranium, and their order, may be quite different, or they may vanish.", "The ground state's two gaps alone don't show whether spin–orbit coupling has inverted the bands.", "Beside the open 4f shell of trivalent Ce, Eu or Yb, the gap in r²SCAN+rVV10 usually opens at the 4f levels, and was 4 to 8 times too narrow in our tests on five oxides.", "With spin–orbit coupling a gap in r²SCAN+rVV10 is usually too narrow, unless the bands are inverted, so it needn't be nearer the real one than the gap without.", "r²SCAN+rVV10 can choose the wrong magnetic order, or give one to a crystal that really has none."], "caution": "The crystal's structure or ground state is in some doubt; see the notes after the results.", "structure": {"cell": {"a": 8.069, "b": 13.975, "c": 9.264, "beta": 106.87}, "sites": [["Cs", "2a", 0, 0, 0], ["Cs", "4g", 0, 0.3343, 0], ["Ce", "2d", 0, 0.5, 0.5], ["U", "4h", 0, 0.1668, 0.5], ["Te", "4i", 0.2299, 0, 0.6963], ["Te", "8j", 0.2334, 0.3323, 0.6968]], "relaxed_in": "r²SCAN+rVV10", "starting_structure": "a calculated one from the Alexandria database"}, "ground_state": {"method": "r²SCAN+rVV10", "program": "dft", "energy_above_hull_meV_per_atom": 0, "magnetic_order": "ferromagnetic", "kind_of_order_is_decided_in_this_method": false}, "notes_on_the_results": {"notes": ["The electrons settled in another state when the spectrum was calculated.", "The remaining notes are on the crystal's structure and ground state.", "The magnetic order is undecided, since the lowest states are too close to rank with confidence.", "The gap depends on the order: in r²SCAN+rVV10 and on the same k-points, another state, with opposed spins and no net moment, has a gap that is 0.06 eV wider.", "The magnetic order is in doubt, since the runs that ranked the orders may have filled the orbitals differently."]}, "run_times": {"this_calculation": ["r²SCAN+rVV10 single point with independent-particle optics (12 atoms, 100 k-points, 1 k-point for the optics, 54 empty bands, spin-polarised): 11 min on 16 vCPUs (Intel Xeon)."]}}